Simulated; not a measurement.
{"formula": "InV(PO4)2", "space_group": "C2/m", "property": "phonon spectrum", "method": {"name": "harmonic phonons by finite displacements in r²SCAN+U", "program": "The DFT code for the forces and phonopy 4.13 for the interpolation, with our own scripts for the force constants and sums", "known_error": "In our tests of r²SCAN on magnetic insulators, mostly with a U, the highest optical frequency at Γ, without any longitudinal shift, was typically 1% from the measured one and at worst 35% (17 crystals), and the entropy, which lacks the spins' part, up to 22% too low (4)."}, "notes": ["The force constants are from frozen waves at 8 distinct wavevectors, on a superlattice that is at least 9 Å across.", "Its magnetic state has less symmetry than its space group, as has any distortion that comes with it, which can split modes, and where it makes two kinds of one named point, the softer is listed.", "The LO–TO splitting is from Born charges and ε∞ found by perturbation theory with PBEsol+U, on the crystal as relaxed in PBEsol+U, with a U of 2.4 eV on V, so the longitudinal modes and the highest frequency are less sure than the rest.", "The optical frequencies at Γ are without the shift of the longitudinal modes.", "On a superlattice under 10 Å across the displacements may be off by 5% or more, since it has few of the long waves on which they rest.", "The sums over the modes are given whether or not the crystal survives to each temperature, and leave out anharmonicity, thermal expansion and the spins' part.", "An instability between the calculated wavevectors could be missed, as could a weak one to a uniform strain.", "The Debye temperature is that of a Debye spectrum with the same mean frequency, and can lie far from the usual one, which rests on the sound waves.", "The dispersion's lines are in the reciprocal axes of the conventional cell, and run from Γ up to the wave that doubles the primitive cell. A point with * is interpolated, which is least sure for the lowest branches, and can make a real mode imaginary. At ζ = 0 the longitudinal modes have their shift for that direction. On a superlattice under 10 Å across, a low mode with * can be off by half or more, as one was in our test of HfVGe. The moments make some equivalent directions unlike. Each line is only one of those, and its indices don't say which.", "Wavevectors q are in the reciprocal axes of the conventional cell.", "The remaining notes are on the crystal's structure and ground state.", "In our tests on oxides, the gap in r²SCAN with a U missed measured ones by 0.5 eV on average, and was about as often too wide as too narrow.", "r²SCAN+U can choose the wrong magnetic order, or give one to a crystal that really has none."], "structure": {"cell": {"a": 7.902, "b": 5.276, "c": 6.592, "beta": 89.67}, "sites": [["In", "2a", 0, 0, 0], ["V", "2c", 0, 0, 0.5], ["P", "4i", 0.3521, 0, 0.2575], ["O", "4i", 0.2394, 0, 0.4448], ["O", "4i", 0.2598, 0, 0.0565], ["O", "8j", 0.0338, 0.2578, 0.736]], "relaxed_in": "r²SCAN+U (U = 1 eV on V)", "starting_structure": "a guess, made by putting other elements into another crystal's structure, and relaxing or resizing it with learned potentials"}, "values": {"has_imaginary_modes": false, "highest_frequency_cm-1": 1175, "optical_frequencies_at_gamma_cm-1": [113, 159, 179, 179, 196, 199, 240, 260, 268, 293, 307, 317, 345, 410, 437, 448, 471, 471, 484, 540, 542, 543, 549, 654, 671, 886, 919, 938, 947, 1038, 1040, 1091, 1153], "highest_longitudinal_frequency_at_gamma_cm-1": 1169, "frequencies_at_zone_boundary_cm-1": {"q = (1, 0, 1/2)": [65, 114, 125, 154, 184, 196, 204, 208, 216, 239, 241, 284, 289, 292, 303, 310, 363, 367, 428, 477, 482, 509, 540, 553, 554, 557, 662, 688, 887, 919, 964, 967, 1051, 1111, 1119, 1145], "q = (0, 0, 1/2)": [71, 100, 106, 116, 134, 142, 146, 198, 212, 225, 286, 291, 292, 297, 328, 336, 428, 445, 465, 466, 467, 499, 540, 541, 544, 547, 677, 683, 892, 912, 939, 945, 1035, 1048, 1157, 1174], "q = (1, 0, 0)": [72, 85, 141, 150, 159, 192, 201, 205, 232, 241, 263, 272, 273, 303, 318, 322, 324, 401, 410, 465, 506, 513, 514, 554, 565, 566, 668, 680, 881, 927, 964, 970, 1037, 1119, 1122, 1152], "q = (1/2, 1/2, 0)": [89, 101, 117, 149, 157, 188, 218, 224, 245, 254, 264, 285, 298, 305, 310, 331, 348, 395, 454, 472, 489, 510, 532, 546, 547, 575, 636, 685, 918, 932, 955, 994, 1039, 1106, 1122, 1135], "q = (1/2, 1/2, 1/2)": [99, 124, 135, 145, 160, 172, 215, 225, 252, 258, 273, 277, 291, 304, 310, 323, 344, 388, 459, 468, 499, 501, 537, 541, 548, 561, 662, 675, 922, 926, 971, 987, 1032, 1062, 1131, 1153]}, "dispersion_cm-1": {"(ζ, 0, 0)": {"ζ = 0": [0, 0, 0, 113, 159, 179, 179, 196, 202, 240, 260, 268, 293, 307, 326, 365, 410, 440, 448, 471, 471, 516, 542, 543, 549, 570, 657, 671, 886, 919, 947, 959, 1040, 1088, 1153, 1163], "ζ = 1/2*": [48, 77, 101, 128, 159, 175, 192, 199, 203, 234, 270, 272, 295, 309, 311, 330, 382, 406, 435, 469, 497, 514, 525, 549, 560, 567, 646, 692, 883, 923, 960, 963, 1034, 1101, 1134, 1166], "ζ = 1": [72, 85, 141, 150, 159, 192, 201, 205, 232, 241, 263, 272, 273, 303, 318, 322, 324, 401, 410, 465, 506, 513, 514, 554, 565, 566, 668, 680, 881, 927, 964, 970, 1037, 1119, 1122, 1152]}, "(0, ζ, 0)": {"ζ = 0": [0, 0, 0, 133, 159, 179, 185, 196, 199, 240, 260, 268, 293, 317, 345, 380, 410, 437, 448, 471, 473, 484, 540, 543, 549, 549, 654, 671, 886, 938, 947, 1038, 1040, 1082, 1091, 1153], "ζ = 1/2*": [110, 110, 113, 157, 173, 177, 208, 226, 249, 255, 270, 293, 294, 300, 310, 344, 345, 377, 444, 478, 490, 511, 525, 537, 548, 579, 658, 666, 923, 933, 954, 1022, 1026, 1103, 1108, 1135], "ζ = 1": [72, 85, 141, 150, 159, 192, 201, 205, 232, 241, 263, 272, 273, 303, 318, 322, 324, 401, 410, 465, 506, 513, 514, 554, 565, 566, 668, 680, 881, 927, 964, 970, 1037, 1119, 1122, 1152]}, "(0, 0, ζ)": {"ζ = 0": [0, 0, 0, 113, 161, 179, 179, 196, 227, 240, 260, 268, 293, 307, 318, 349, 410, 448, 469, 471, 471, 499, 541, 542, 543, 549, 671, 682, 886, 919, 939, 947, 1040, 1043, 1153, 1169], "ζ = 1/4*": [46, 53, 77, 111, 144, 168, 171, 202, 214, 226, 277, 282, 290, 312, 317, 341, 419, 446, 467, 468, 469, 499, 541, 542, 542, 548, 674, 683, 889, 916, 939, 946, 1037, 1046, 1155, 1172], "ζ = 1/2": [71, 100, 106, 116, 134, 142, 146, 198, 212, 225, 286, 291, 292, 297, 328, 336, 428, 445, 465, 466, 467, 499, 540, 541, 544, 547, 677, 683, 892, 912, 939, 945, 1035, 1048, 1157, 1174]}}, "density_of_states": {"bin_width_cm-1": 100, "percent_of_modes": [4, 15, 18, 12, 10, 13, 6, 0, 1, 10, 5, 6]}, "mean_frequency_cm-1": 495, "mean_frequency_by_element_cm-1": {"In": 161, "V": 298, "P": 642, "O": 525}, "debye_temperature_of_the_mean_frequency_K": 950, "widest_gap_cm-1": 188, "branch_groups": [{"branches": 26, "range_cm-1": [0, 586], "kinetic_energy_percent": {"O": 65, "P": 12, "In": 11, "V": 11}}, {"branches": 2, "range_cm-1": [636, 693], "kinetic_energy_percent": {"O": 75, "P": 20}}, {"branches": 8, "range_cm-1": [881, 1175], "kinetic_energy_percent": {"O": 70, "P": 30}}], "zero_point_energy_meV_per_atom": 92.1, "vibrational_free_energy_meV_per_atom": {"50 K": 92, "100 K": 91, "200 K": 84, "298 K": 72, "600 K": 2, "1000 K": -141}, "vibrational_entropy_J_per_K_mol_atoms": {"50 K": 0.7, "100 K": 3.2, "200 K": 9.4, "298 K": 15.1, "600 K": 28.4, "1000 K": 40.0}, "isochoric_heat_capacity_J_per_K_mol_atoms": {"50 K": 1.8, "100 K": 5.9, "200 K": 12.2, "298 K": 16.1, "600 K": 21.6, "1000 K": 23.6}, "isochoric_specific_heat_at_298_K_J_per_g_K": 0.544, "mean_on_site_force_constant_N_per_m": {"In": 251, "V": 329, "P": 986, "O": 349}, "rms_displacement_along_one_axis_at_298_K_Å": {"In": 0.074, "V": 0.065, "P": 0.063, "O": 0.082}, "rms_displacement_along_one_axis_at_0_K_Å": {"In": 0.035, "V": 0.038, "P": 0.038, "O": 0.055}, "rms_displacement_by_axis_at_298_K_Å": {"In": {"a": 0.073, "b": 0.085, "c": 0.061}, "V": {"a": 0.066, "b": 0.07, "c": 0.059}, "P": {"a": 0.063, "b": 0.061, "c": 0.066}, "O": {"a": 0.082, "b": 0.084, "c": 0.079}}}, "ground_state": {"method": "r²SCAN+U", "program": "dft", "energy_above_hull_meV_per_atom": 0, "magnetic_order": "antiferromagnetic"}, "notes_on_the_results": {"notes": ["The zone's boundary is listed only where a wave doubles the cell. The softest mode there has 77% of its kinetic energy on In and 18% on O, and moves the atoms mostly along b. In moves furthest.", "The forces are those of its calculated antiferromagnetic order at 0 K."]}, "run_times": {"this_property": ["r²SCAN+U single point, 178 runs (spin-polarised): from 31 s (24 atoms, 96 k-points) to 2.5 min (48 atoms, 48 k-points) on 16 vCPUs, summing to 3.8 h.", "PBEsol+U single point, 3 runs (24 atoms, spin-polarised): from 10 s (45 k-points) to 33 s (160 k-points) on 16 vCPUs (AMD EPYC), summing to 58 s.", "PBEsol+U single point, 2 runs (24 atoms, 24 k-points, spin-polarised, light settings): 15 s each on 4 vCPUs (AMD EPYC).", "PBEsol+U search for the lowest filling of the orbitals, 2 runs (24 atoms, 12 k-points, spin-polarised, light settings): 13 to 31 s each on 4 vCPUs (AMD EPYC).", "PBEsol+U relaxation (24 atoms, 45 k-points, spin-polarised, 6 steps): 25 s on 16 vCPUs (AMD EPYC).", "PBEsol+U single point with band energies, 2 runs (24 atoms, 160 k-points, spin-polarised): 32 s (bands at 60 k-points) and 53 s (bands at 170 k-points) on 16 vCPUs (AMD EPYC).", "PBEsol+U DFPT permittivity and Born charges with their ground state (24 atoms, 72 k-points, further k-points of its own for the field's response, spin-polarised): 2.4 min on 16 vCPUs (AMD EPYC).", "phonopy, phonon spectrum and thermal properties from given force constants (12 atoms): 5 s on 4 vCPUs (AMD EPYC).", "phonopy, phonon density of states from given force constants (12 atoms): 4 s on 4 vCPUs (AMD EPYC).", "phonopy, phonon dispersion from given force constants (12 atoms): 1 s on 4 vCPUs (AMD EPYC).", "Together these used 62 vCPU-hours."]}}